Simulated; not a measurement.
{"series": "CH3CHC(O)CHCHCHC*, on the clean faces of conductors", "what_changes": "the face", "about": "These values are gathered from the members' own records, and the series may have further members that aren't given here. A pair of members is compared in the methods that have both. The methods disagree on it if two put it in opposite orders, each by more than any stated margin, and it's otherwise too close to tell if one is within that margin. Signs are counted likewise. A percentage is null where the mean size is within the margin. Agreement between methods doesn't show that they're right.", "quantities": [{"quantity": "the energy of 7 CH4(g) + H2O(g) → CH3CHC(O)CHCHCHC* + 11.5 H2(g), in eV", "methods_and_checks": ["Plane-wave PAW DFT. rev-vdW-DF2 made the structures and vibrations, from starts that learned potentials proposed, and r²SCAN+rVV10, optB88-vdW and RPBE are single points on those structures. optB88-vdW is close kin to rev-vdW-DF2, so their agreement shows little, and RPBE has no dispersion, so it binds large fragments too weakly. A star marks what is adsorbed. Each fragment is alone in its cell on a clean face, where a film that grows is crowded and rough. Energies are electronic, with no zero-point energy unless they say so. Against 9 binding energies of H, O and small molecules on Ru, Rh and Ir, derived from measurements, the mean absolute error was 0.33 eV (29% of the mean size) in rev-vdW-DF2, 0.49 (43%) in r²SCAN+rVV10, 0.33 (29%) in optB88-vdW and 0.29 (25%) in RPBE. In rev-vdW-DF2, all of them were too strong. RPBE's error is mostly that of NH₃ and two alkanes, which it binds too weakly or not at all. In rev-vdW-DF2, 7 differences between them of over 0.2 eV (0.61 on average) were 25% off, and 100% had the right sign. So rev-vdW-DF2 missed our pass mark (0.2 eV and 25%, with differences under 50% off and 85% right in sign). Trends between faces are barely tested. No measured case had a halogen, a precursor or a large ligand, or was on Mo or a compound."], "members": [{"member": "Ir(111)", "rev-vdW-DF2": 5.95, "r²SCAN+rVV10": 6.4, "optB88-vdW": 6.04, "RPBE": 8.98}, {"member": "Rh(111)", "rev-vdW-DF2": 5.92, "r²SCAN+rVV10": 6.4, "optB88-vdW": 5.95, "RPBE": 8.95}], "agreement": {"margin": 0.05, "all methods but RPBE": {"on_each_member's_sign": {"agree": 2, "disagree": 0}, "on_each_pair's_order": {"agree": 0, "disagree": 0, "too_close_to_tell": 1}}, "all methods": {"on_each_member's_sign": {"agree": 2, "disagree": 0}, "on_each_pair's_order": {"agree": 0, "disagree": 0, "too_close_to_tell": 1}}, "r²SCAN+rVV10 against rev-vdW-DF2": {"on_each_member's_sign": {"agree": 2, "disagree": 0}, "on_each_pair's_order": {"agree": 0, "disagree": 0, "too_close_to_tell": 1}, "mean_difference": 0.465, "mean_absolute_difference_as_percent_of_the_mean_size": 7.8, "mean_absolute_difference_in_changes_between_members_as_percent_of_their_mean_size": null}, "optB88-vdW against rev-vdW-DF2": {"on_each_member's_sign": {"agree": 2, "disagree": 0}, "on_each_pair's_order": {"agree": 0, "disagree": 0, "too_close_to_tell": 1}, "mean_difference": 0.06, "mean_absolute_difference_as_percent_of_the_mean_size": 1.0, "mean_absolute_difference_in_changes_between_members_as_percent_of_their_mean_size": null}, "RPBE against rev-vdW-DF2": {"on_each_member's_sign": {"agree": 2, "disagree": 0}, "on_each_pair's_order": {"agree": 0, "disagree": 0, "too_close_to_tell": 1}, "mean_difference": 3.03, "mean_absolute_difference_as_percent_of_the_mean_size": 51.1, "mean_absolute_difference_in_changes_between_members_as_percent_of_their_mean_size": null}}}]}